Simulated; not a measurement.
{"material": "amorphous SiO₂/largely crystalline HfO₂ with an oxide layer of U, at 3.6×10¹⁴ cations/cm²", "family": "thinner and thicker dipole layers between amorphous silica and largely crystalline hafnia", "design": {"dopant": "U", "codopant": null, "share": 50, "cations": 4}, "added_cations_1e14_per_cm2": {"U": 3.63}, "method": "Learned potentials made this structure. NEP89 quenched the two films, and PET-MAD relaxed them, and then, with every mass set to 25 u, melted the middle of the stack at 5000 K, held it at 3200 K for 4.5 ps, cooled it to 1400 K in 9 ps and then to 100 K, and relaxed it. r²SCAN at 500 eV (PAW, Γ point, dipole correction) then relaxed it for up to 12 steps, towards 0.12 eV/Å. Atoms tagged 0 stayed where the potentials put them, and those tagged 2 moved as one body. The undoped stacks' and crystalline oxides' values were calculated beforehand in the DFT code, with the same PAW files. A threshold shift is the vacuum step of a blank, which is the same stack with a layer of HfO₂, less this stack's. The blank's layer has as many cations as this one. What HSE06 adds to the blank is taken from a blank with eight. No cell was tested for whether bonds still join the silica to the hafnia.", "check_against_measurements": "At this dose the method failed its check. With La, Al and Y, mean shifts from the blank were 0.165 V off, where predicting no shift gives 0.166, though the three came out in the measured order. From the stack with no layer, which wasn't the check's zero, they were 0.05 V off. The measured values were interpolated or scaled from other doses, and the other elements and quantities are unchecked at this one. No measured shift was compared for U.", "limits": "There is no silicon channel, gate metal or fixed charge, and the layer was put at the interface by hand. The potentials have no explicit long-range electrostatics. PET-MAD's energies favour large dipoles more than r²SCAN's do, so it probably exaggerates differences between layers. The slab's free faces can set its gap. The melt's height is fixed by an assumed volume for each oxide, which the added thickness mostly repeats.", "note": "This is one small glass. Its step scatters from glass to glass by 0.6 to 1.2 V, depending on the layer, so only the mean of many is a prediction. A state's shares are as the DFT code divides it among the atoms, and another division would give other shares.", "zero_of_the_shifts": "The blank only adds HfO₂ to HfO₂, which should shift nothing, yet its vacuum step lies 0.21 ± 0.05 V from that of the stack with no layer, for an unknown cause. So the zero of these shifts is unsure by about that much, and those from the blank were mostly more negative than the measured ones.", "threshold_shift_of_all_cells_V": {"mean": -0.295, "standard_error": 0.068, "cells": 122, "mean_from_the_stack_with_no_layer": -0.094}, "r2SCAN": {"vacuum_step_hafnia_less_silica_eV": -1.302, "slab_gap_eV": 1.751, "highest_filled_state_shares": {"O": 0.95, "Si": 0.0, "Hf": 0.04, "U": 0.01}, "lowest_empty_state_shares": {"O": 0.12, "Si": 0.0, "Hf": 0.01, "U": 0.88}, "threshold_shift_V": -0.109, "largest_force_left_eV_per_angstrom": 0.102, "dopants": {"U": {"effective_coordination_number": 4.23, "oxygen_bond_angstrom": 1.988, "share_of_its_oxygens_on_Si": 0.11, "share_of_its_oxygens_on_Hf": 0.94}}, "Si_O_Si_bridges": 41, "oxygens_on_one_Si": 14, "O_O_bonds": 0}, "structure_from_the_learned_potentials": {"cell_angstrom": [10.5, 10.5, 29.0], "elements": "O Si O Si O O Si Si O Si O Si O O O O Si O O O O Si Si O O O Si O O O O O Si O O O O Si O O O O Si O O Si Si Si O O O Si O O Si O O O O O O Si Si O O O O O Si Si Si Si O Hf O O Hf O O O Hf Hf O O O Hf O Hf O Hf O O Hf O O O O Hf O O O O O Hf Hf O O Hf Hf O O Hf Hf O Hf O O Hf O O O O O O O O Hf O Hf O Hf O O O O O O Hf O O O Hf Hf Hf O O O O O U O U O U O O O O O U", "tags": "0011100001111100010101111001100101010111011010111111001101100000000000111122222221121211112122221211111121212222222221211112222111221212111121111111111111111111", "positions_angstrom": [[10.264, 2.8, 5.661], [2.263, 7.018, 7.205], [2.099, 5.167, 17.67], [4.419, 3.224, 17.771], [4.322, 10.409, 15.764], [3.798, 2.827, 8.45], [10.419, 5.594, 7.7], [8.931, 3.667, 6.169], [3.517, 6.931, 6.202], [6.072, 0.116, 12.713], [3.972, 0.876, 10.12], [3.469, 2.439, 10.021], [7.581, 5.036, 12.503], [3.734, 7.218, 11.548], [2.628, 7.058, 8.785], [5.298, 7.05, 8.026], [6.586, 6.3, 8.618], [0.399, 5.096, 19.993], [7.691, 7.498, 8.683], [8.749, 6.685, 10.888], [1.378, 5.684, 7.022], [0.536, 2.889, 11.287], [4.998, 8.192, 11.727], [9.702, 2.575, 10.328], [0.4, 10.395, 11.411], [4.754, 1.205, 6.508], [3.985, 2.627, 6.846], [6.389, 0.339, 11.097], [1.303, 6.776, 13.079], [5.816, 10.239, 8.479], [1.142, 0.468, 6.291], [7.312, 8.472, 16.285], [9.658, 3.0, 8.731], [0.724, 1.988, 12.638], [2.437, 2.69, 6.297], [8.194, 3.159, 14.309], [10.167, 6.987, 8.477], [7.29, 6.179, 11.43], [4.258, 3.264, 11.176], [4.941, 8.863, 10.262], [7.506, 3.908, 5.383], [1.463, 8.223, 10.68], [5.287, 10.41, 9.995], [3.308, 9.922, 7.601], [5.731, 4.264, 14.105], [5.055, 7.336, 6.438], [0.53, 9.416, 10.142], [9.045, 7.522, 9.529], [6.469, 5.666, 10.104], [6.362, 7.364, 12.052], [9.484, 9.001, 9.914], [1.626, 5.327, 12.459], [1.452, 8.335, 6.697], [1.031, 9.946, 8.697], [2.544, 7.051, 10.417], [1.887, 2.622, 10.396], [5.306, 8.948, 6.215], [2.117, 5.572, 10.904], [4.901, 9.429, 12.778], [5.923, 6.235, 5.573], [10.247, 4.506, 8.883], [1.723, 9.815, 7.276], [6.281, 4.722, 6.144], [6.855, 5.044, 7.634], [4.933, 3.802, 6.216], [8.547, 2.899, 7.552], [9.44, 5.187, 6.479], [0.447, 2.175, 8.146], [0.943, 2.064, 6.576], [4.836, 10.209, 7.173], [0.574, 0.408, 12.927], [7.331, 4.512, 14.034], [7.918, 5.587, 15.108], [1.4, 8.039, 14.601], [0.476, 6.336, 23.554], [0.471, 8.777, 23.615], [9.225, 2.389, 23.192], [2.222, 6.385, 21.595], [3.971, 6.334, 23.552], [2.223, 1.137, 21.611], [2.222, 7.631, 23.184], [3.973, 8.752, 17.307], [0.342, 7.606, 19.706], [9.222, 9.11, 21.802], [1.657, 10.006, 13.748], [5.724, 2.389, 23.193], [5.302, 4.55, 18.005], [2.078, 6.153, 19.383], [8.059, 0.653, 15.824], [1.933, 4.551, 15.808], [5.719, 6.389, 21.594], [3.098, 8.108, 15.621], [0.475, 4.972, 22.077], [2.222, 3.855, 21.795], [7.473, 8.777, 23.617], [0.473, 3.534, 23.611], [5.529, 9.933, 18.046], [9.222, 7.633, 23.185], [9.119, 9.789, 18.004], [9.563, 7.276, 17.575], [2.459, 7.958, 18.412], [0.549, 9.281, 16.186], [3.905, 5.534, 19.998], [9.51, 5.741, 16.234], [3.973, 10.224, 22.093], [0.737, 10.314, 19.843], [9.225, 6.385, 21.598], [5.726, 0.95, 19.403], [7.474, 10.225, 22.095], [5.724, 3.86, 21.798], [7.474, 1.092, 23.57], [2.223, 2.387, 23.193], [0.473, 10.224, 22.094], [9.226, 3.855, 21.793], [7.476, 4.971, 22.074], [0.476, 1.09, 23.57], [3.971, 8.776, 23.613], [5.782, 5.946, 19.325], [3.974, 1.09, 23.568], [9.154, 4.799, 17.97], [0.915, 6.346, 15.67], [5.265, 7.419, 18.052], [3.454, 3.212, 16.407], [5.724, 9.114, 21.805], [7.476, 3.534, 23.608], [5.723, 1.141, 21.611], [5.722, 7.632, 23.184], [3.944, 0.128, 20.025], [2.296, 1.191, 19.501], [9.192, 2.22, 17.412], [3.972, 4.971, 22.076], [2.222, 9.11, 21.802], [7.578, 4.992, 20.005], [9.224, 1.136, 21.612], [2.49, 0.056, 17.729], [7.471, 6.337, 23.548], [1.048, 1.689, 15.82], [9.202, 6.255, 19.424], [7.468, 7.367, 19.429], [5.424, 1.97, 17.709], [3.972, 3.532, 23.609], [4.42, 3.15, 13.147], [9.458, 2.155, 15.389], [7.236, 8.925, 18.27], [0.548, 2.486, 19.403], [0.397, 4.32, 12.058], [9.634, 8.015, 14.386], [2.597, 4.59, 13.626], [3.436, 2.762, 19.029], [2.752, 0.872, 15.637], [5.56, 1.536, 13.246], [9.172, 2.774, 19.32], [7.33, 9.961, 13.458], [0.438, 8.991, 18.198], [0.022, 3.988, 15.678], [3.064, 1.956, 14.017], [9.831, 0.507, 14.017], [7.36, 2.427, 19.57], [7.271, 10.253, 19.901], [8.594, 9.472, 15.094]]}, "structure_after_r2SCAN": {"cell_angstrom": [10.5, 10.5, 29.0], "elements": "O Si O Si O O Si Si O Si O Si O O O O Si O O O O Si Si O O O Si O O O O O Si O O O O Si O O O O Si O O Si Si Si O O O Si O O Si O O O O O O Si Si O O O O O Si Si Si Si O Hf O O Hf O O O Hf Hf O O O Hf O Hf O Hf O O Hf O O O O Hf O O O O O Hf Hf O O Hf Hf O O Hf Hf O Hf O O Hf O O O O O O O O Hf O Hf O Hf O O O O O O Hf O O O Hf Hf Hf O O O O O U O U O U O O O O O U", "tags": "0011100001111100010101111001100101010111011010111111001101100000000000111122222221121211112122221211111121212222222221211112222111221212111121111111111111111111", "positions_angstrom": [[10.264, 2.8, 5.661], [2.263, 7.018, 7.205], [1.794, 4.824, 17.479], [4.324, 3.143, 17.385], [4.015, 10.324, 15.481], [3.798, 2.827, 8.45], [10.419, 5.594, 7.7], [8.931, 3.667, 6.169], [3.517, 6.931, 6.202], [5.952, 0.091, 12.688], [3.892, 0.818, 10.079], [3.406, 2.383, 9.983], [7.479, 4.956, 12.42], [3.68, 7.189, 11.538], [2.628, 7.058, 8.785], [5.298, 7.05, 8.026], [6.586, 6.3, 8.618], [0.036, 5.018, 19.689], [7.691, 7.498, 8.683], [8.71, 6.663, 10.89], [1.378, 5.684, 7.022], [0.429, 2.83, 11.252], [4.948, 8.154, 11.706], [9.618, 2.519, 10.29], [0.405, 10.454, 11.302], [4.754, 1.205, 6.508], [3.985, 2.627, 6.846], [6.299, 0.347, 11.094], [1.149, 6.706, 12.935], [5.816, 10.239, 8.479], [1.142, 0.468, 6.291], [6.984, 8.382, 16.079], [9.658, 3.0, 8.731], [0.43, 1.987, 12.663], [2.437, 2.69, 6.297], [7.834, 3.038, 14.18], [10.167, 6.987, 8.477], [7.239, 6.161, 11.407], [4.214, 3.224, 11.11], [4.92, 8.826, 10.241], [7.506, 3.908, 5.383], [1.418, 8.191, 10.672], [5.23, 10.383, 9.973], [3.308, 9.922, 7.601], [5.46, 4.288, 13.943], [5.055, 7.336, 6.438], [0.512, 9.39, 10.106], [9.037, 7.499, 9.534], [6.42, 5.667, 10.088], [6.313, 7.337, 12.052], [9.465, 8.977, 9.932], [1.505, 5.259, 12.337], [1.452, 8.335, 6.697], [1.031, 9.946, 8.697], [2.506, 7.022, 10.401], [1.831, 2.532, 10.452], [5.306, 8.948, 6.215], [2.093, 5.518, 10.831], [4.795, 9.401, 12.737], [5.923, 6.235, 5.573], [10.247, 4.506, 8.883], [1.723, 9.815, 7.276], [6.281, 4.722, 6.144], [6.855, 5.044, 7.634], [4.933, 3.802, 6.216], [8.547, 2.899, 7.552], [9.44, 5.187, 6.479], [0.447, 2.175, 8.146], [0.943, 2.064, 6.576], [4.836, 10.209, 7.173], [0.398, 0.372, 12.843], [7.06, 4.443, 13.908], [7.572, 5.512, 14.998], [1.154, 7.892, 14.496], [0.124, 6.266, 23.247], [0.118, 8.708, 23.308], [8.873, 2.32, 22.886], [1.869, 6.315, 21.288], [3.619, 6.265, 23.245], [1.87, 1.068, 21.304], [1.869, 7.561, 22.877], [3.613, 8.74, 17.122], [-0.044, 7.617, 19.55], [8.87, 9.04, 21.495], [1.441, 9.93, 13.674], [5.372, 2.32, 22.886], [4.981, 4.586, 17.643], [1.775, 5.976, 19.079], [7.848, 0.551, 15.674], [1.613, 4.274, 15.598], [5.367, 6.319, 21.287], [2.857, 8.03, 15.445], [0.122, 4.902, 21.77], [1.87, 3.786, 21.489], [7.121, 8.708, 23.31], [0.121, 3.464, 23.305], [5.159, 9.99, 17.717], [8.87, 7.564, 22.878], [8.739, 9.595, 17.738], [9.413, 7.163, 17.357], [2.085, 7.78, 18.146], [0.246, 9.262, 16.005], [3.575, 5.382, 19.69], [9.269, 5.734, 15.905], [3.62, 10.154, 21.786], [0.387, 10.328, 19.531], [8.873, 6.316, 21.291], [5.378, 0.986, 19.073], [7.122, 10.156, 21.788], [5.372, 3.79, 21.491], [7.122, 1.022, 23.263], [1.871, 2.318, 22.886], [0.12, 10.154, 21.787], [8.874, 3.786, 21.487], [7.124, 4.902, 21.768], [0.124, 1.021, 23.263], [3.619, 8.706, 23.306], [5.46, 5.883, 19.058], [3.622, 1.02, 23.262], [8.86, 4.722, 17.675], [0.791, 6.165, 15.498], [4.926, 7.473, 17.943], [3.346, 3.044, 16.041], [5.372, 9.044, 21.499], [7.124, 3.465, 23.301], [5.371, 1.072, 21.304], [5.37, 7.562, 22.877], [3.614, 0.014, 19.721], [2.013, 1.132, 19.22], [9.064, 2.123, 17.164], [3.62, 4.902, 21.77], [1.87, 9.041, 21.495], [7.239, 4.904, 19.688], [8.871, 1.067, 21.305], [2.191, -0.048, 17.451], [7.119, 6.268, 23.241], [0.924, 1.958, 15.583], [8.855, 6.189, 19.144], [7.153, 7.29, 19.132], [5.479, 2.039, 17.354], [3.62, 3.463, 23.302], [4.242, 3.059, 13.051], [9.214, 2.1, 15.132], [6.787, 8.881, 18.055], [0.362, 2.478, 19.093], [0.263, 4.301, 11.917], [9.36, 7.695, 14.482], [2.406, 4.456, 13.507], [3.43, 2.495, 18.665], [2.493, 0.825, 15.382], [5.442, 1.495, 13.26], [8.967, 2.808, 19.022], [7.211, 9.862, 13.388], [0.11, 8.882, 18.018], [-0.374, 3.978, 15.312], [2.853, 1.732, 13.692], [9.63, 0.379, 13.901], [7.2, 2.319, 19.295], [6.87, 10.218, 19.61], [8.389, 9.349, 15.044]]}, "run_times": ["melt and quench of 2 cells with the learned potential PET-MAD, 64 runs (160 atoms): 1,976 to 4,891 s each on 4 vCPUs (AMD EPYC, Intel Xeon).", "r²SCAN relaxation, 128 runs (160 atoms): 357 to 4,882 s each on 16 vCPUs (AMD EPYC, Intel Xeon).", "HSE06 single point, 4 runs (160 atoms): 571 to 777 s each on 16 vCPUs (AMD EPYC)."]}